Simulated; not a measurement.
{"formula": "In2UI4Cl2", "space_group": "C2/m", "property": "magnetic ordering temperature, exchange couplings and magnons", "method": {"name": "r²SCAN+rVV10 fit to collinear orders' energies, with a classical Monte Carlo", "program": "The DFT code and UppASD 6.0.2", "known_error": "Our tests had too few crystals with such spins to give its error."}, "notes": ["These values belong to the calculated collinear order, which may well not be the real one, and another order would have others.", "The couplings are from the energies of collinear orders, with the relaxed crystal held. 14 runs were made, in cells of up to 36 atoms. The k-meshes have 16 to 36 points.", "The Curie–Weiss temperature is much rougher than an ordering temperature, and can have the wrong sign where couplings compete.", "With the same couplings, quantum spins S would have mean-field and Curie–Weiss temperatures (S + 1)/S times as large as these classical ones.", "The remaining notes are on the crystal's structure and ground state.", "A partly filled 5f shell has several states in r²SCAN, and a calculation can end in one that is up to 0.1 eV per atom above the lowest, with another gap and another ranking of the magnetic orders.", "The ground state's moments on uranium are the spins alone, without the orbital moments that spin–orbit coupling brings. The real moments on uranium, and their order, may be quite different, or they may vanish.", "r²SCAN puts the filled 5f levels of uranium too high and the empty ones too low, so the real gap may be much wider than r²SCAN's, as it was by 1.5 to 2 eV in our tests of three dioxides.", "With spin–orbit coupling a gap in r²SCAN+rVV10 is usually too narrow, so it needn't be nearer the real one than the gap without.", "r²SCAN+rVV10 can choose the wrong magnetic order, or give one to a crystal that really has none."], "caution": "Some of these results are doubtful; see the notes after them.", "values": {"curie_temperature_K": null}, "structure": {"cell": {"a": 12.997, "b": 8.243, "c": 6.379, "beta": 97.96}, "sites": [["In", "4i", 0.3181, 0, 0.7693], ["U", "2a", 0, 0, 0], ["I", "8j", 0.1129, 0.2594, 0.7814], ["Cl", "4i", 0.1499, 0, 0.3019]], "relaxed_in": "r²SCAN+rVV10", "starting_structure": "a calculated one from the Alexandria database"}, "ground_state": {"method": "r²SCAN+rVV10", "program": "dft", "energy_above_hull_meV_per_atom": 91, "magnetic_order": "ferromagnetic", "kind_of_order_is_decided_in_this_method": false}, "notes_on_the_results": {"notes": ["The fit is too poor for any of the figures below to be given as a value. Such a misfit comes from couplings of more than two spins, from orbitals that are filled differently in different orders, or from longer couplings than could be fitted.", "They are fitted to E = −Σ J e·e over pairs of unit vectors, so a positive J favours parallel spins. There are 4 couplings, out to 9.4 Å, which take in those of longer bonds. Of the couplings, 3 are too small to tell from none, and taken as none. The fit misses the energies by 0.79 meV per spin, where those energies span 3.5 meV per spin. The spins are U 2.0 μB, by the orders' net moments. Spin–orbit coupling is left out, and the functional describes the f moments of U badly, so what follows may be far from the truth.", "The chief couplings in meV, each with the first atom's number of such neighbours: U–U +0.60 (2 at 6.38 Å).", "All of one atom's couplings add up to: U +1.19 meV.", "In the model this order is stable against every small turn, so no spiral, canting or other order lies lower.", "In a classical Monte Carlo (UppASD) it orders at 0.14 K, against 4.6 K in mean field. Its couplings of over a twentieth of the strongest join the spins only into chains. The Monte Carlo's figure then rests on what little holds the order together, and on the shape of the sample that was simulated, so it isn't given as a value. Whether and where the real crystal orders would also depend on quantum fluctuations and on the anisotropy, which is left out. The Curie–Weiss temperature is +4.6 K for these classical spins.", "Magnons, by UppASD's linear spin-wave theory without anisotropy: their band is 2.4 meV wide, and some spins twist almost freely, at least in one direction, so no stiffness is given for the long waves.", "The remaining notes are on the crystal's structure and ground state.", "The crystal's relaxation moved far from the starting structure.", "The magnetic order is undecided, since the lowest states are too close to rank with confidence.", "The gap depends on the order: in r²SCAN+rVV10 and on the same k-points, another state, with opposed spins and no net moment, has a gap that is 0.09 eV wider."]}, "run_times": {"this_property": ["r²SCAN+rVV10 single point, 14 runs (spin-polarised): from 9 s (18 atoms, 30 k-points) to 2.1 min (36 atoms, 18 k-points) on 16 vCPUs, summing to 11 min.", "UppASD, classical Heisenberg Monte Carlo temperature scan with the model's ground state and spin waves (1 spin and 1 coupling per cell, supercells of some thousands of spins): 29 s on 16 vCPUs (AMD EPYC).", "Together these used 3.0 vCPU-hours."]}}